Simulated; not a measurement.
{"title": "First ligand exchange, on Ge(100)-(2×1), with one SH and one H on each dimer, and every SH on the same side of the row: HfCl₄ binds at S–H and loses Cl as HCl", "sort": "first ligand exchange", "process": "Steps of this sort occur in a precursor's half-cycle of atomic layer deposition. These molecules and this surface are one of many combinations that were calculated for comparison, and need not be a working process.", "equation": "S–H* + HfCl₄ → S–HfCl₃* + HCl", "notation": "A star marks what is bound to the surface.", "surface": "Ge(100)-(2×1), with one SH and one H on each dimer, and every SH on the same side of the row", "molecules": ["HfCl₄, hafnium tetrachloride", "HCl, hydrogen chloride"], "series": [{"series": "on several surfaces: HfCl₄ binds at X–H and loses Cl as HCl", "what_changes": "the surface", "here": "Ge(100)-(2×1), with one SH and one H on each dimer, and every SH on the same side of the row"}, {"series": "on Ge(100)-(2×1), with one SH and one H on each dimer, and every SH on the same side of the row: MCl₄ binds at S–H and loses Cl as HCl", "what_changes": "the central atom M", "here": "Hf"}, {"series": "on Ge(100)-(2×1), with one SH and one H on each dimer, and every SH on the same side of the row: HfL₄ binds at S–H and loses L as HL", "what_changes": "the ligand L", "here": "Cl"}], "method": {"slab": "The slab was cut from the bulk crystal, with 7 atomic layers and an H-capped back. The lowest 2 layers and their H are held. The best arrangements from annealing with the learned potential PET-MAD-S were at most 0.01 eV lower in DFT. The cell has r²SCAN+rVV10's own lattice constants. For this record DFT relaxed all but the 32 held atoms of the slab's 84 (Ge₅₆H₂₄S₄), in a periodic cell of 11.31 by 11.31 Å at 90° (1.28 nm²) that is 27.5 Å high.", "dft": "Plane-wave PAW DFT in our DFT code, with a cutoff of 510 eV (around which the plane waves fade out), a 2×2 mesh of k-points shifted from Γ by 0.5 and 0.5 of a step, Gaussian smearing of 0.01 eV and a dipole correction. Each gas is one molecule in a box, at the same cutoff. Structures were converged on r²SCAN+rVV10's own forces, to 0.03 eV/Å unless a doubt says otherwise, by our optimiser, in which a learned potential only chooses the next point. Each energy is then a single point with a search for lower electronic states, magnetic ones included. The values in HSE06-D3(BJ), rev-vdW-DF2, RPBE and ωB97M-V are such single points on r²SCAN+rVV10's structures, and not those methods' own minima or saddles. RPBE has no dispersion term, so can put a state that dispersion binds, as it does a large adsorbed molecule, far too high.", "search": "Paths were searched with the potential PET-MAD (PET-MAD-S 1.6, learned from r²SCAN without spin), with D3(BJ) added. From 8 choices of reacting atoms it relaxed 224 poses with the bonds half made, tried to climb from 32 of them to saddles, and drove the bonds from 20 other starts, and found 40 paths, repeats included. The choices were of these sorts: at an SH bonded to one Ge, with that group's own hydrogen; at an SH bonded to one Ge, with that group's own hydrogen, from a start that also touches an SH bonded to one Ge. A second learned potential made 170 further searches for saddles and relaxed 200 poses of the adsorbed gas. The path that is given began as the second potential's proposal. 3 of the lowest paths were then tried in DFT. The record gives one that runs downhill from the gas if there is one, and otherwise the lowest, preferring those without side reactions. A lower path, or another reaction altogether, may exist. Any barrier between the gas and the path's start wasn't searched for in DFT.", "zero_point_terms": "They are harmonic, from the vibrations of 8 atoms at and around the reacting bonds, with all the others held. Each is for r²SCAN+rVV10's own states, and needn't suit a method whose value is between others.", "warnings": "The optimiser's points go through the program's interface for dynamics, which can warn of a trajectory's energy whenever the search jumps to an unrelated structure. A real change of electronic state at a given structure shows against its single point, and is then listed as a doubt."}, "known_errors": ["This sort of step missed our check against measurements. Against 4 measured apparent activation energies, of silanes with silica's OH and of water with Al–CH₃, with zero-point terms added, r²SCAN+rVV10 was off by 0.27 eV on average (31% of their mean size), and too low in 2. On the same structures the error was 0.26 eV (30%) in HSE06-D3(BJ), 0.28 eV (33%) in rev-vdW-DF2, 0.48 eV (56%) in RPBE. Of 5 differences over 0.3 eV between those cases, r²SCAN+rVV10 had the right sign in 3, and was off by 0.45 eV (55%) on average. One reference was measured in supercritical CO₂, and one is our slope through two measured rates. No barrier of a metal precursor, or on a nitride, was checked. As a rough test of energies, one molecule's ligand exchanges in r²SCAN+rVV10 released this share of a whole cycle's measured heat, which includes the film's condensation: 72% for Al₂O₃.", "In 97 random steps of this kind, searched with one potential, a second search with twice the tries found a path more than 0.1 eV lower, or one with no barrier, in 16, where barriers averaged 0.9 eV. Three slower ones hadn't ended, and neither search can find a mechanism that wasn't among its routes.", "On our structures, mostly of non-metals, VASP's single points repeated 133 of r²SCAN+rVV10's barriers to 0.008 eV on average (1% of their mean size), and 159 reaction energies to 0.012 eV (1%). A finer k-mesh moved such values by under 0.01 eV on average (under 1%), and by 0.17 eV at most.", "Energies are electronic ones, extrapolated to no smearing, with no zero-point, thermal or entropy terms and no spin–orbit coupling. They hold for this slab and coverage, and the slab's size wasn't varied for this case."], "reacting_bonds": {"site_and_mechanism": "at an SH bonded to one Ge, with that group's own hydrogen", "bonds_to_form": ["H74–Cl87", "Hf85–S73"], "bonds_to_break": ["S73–H74"], "bonds_free_to_break_or_stay": ["Hf85–Cl87"]}, "outcome": "No saddle was found. The path rose to a shallow minimum 0.80 eV above its start. So as far as it was followed, the step needs only the rise to the products apart. The rest of the way to the gas wasn't calculated.", "values": [{"quantity": "rise with no saddle", "definition": "The energy of the products apart less that of the path's start. r²SCAN+rVV10 found no saddle on the way. The other methods didn't test for one.", "eV": {"r²SCAN+rVV10": 1.06, "HSE06-D3(BJ)": 1.04, "rev-vdW-DF2": 0.94, "RPBE": 0.36, "ωB97M-V": 1.12}, "agreement": "The slab's 4 methods with dispersion span 0.18 eV, or 17% of r²SCAN+rVV10's value.", "zero_point_term_to_add_eV": {"r²SCAN+rVV10": -0.08}}, {"quantity": "largest rise", "definition": "Each method's own largest rise from one state to a later one, between the reactants and the products, among the states that it calculated. In r²SCAN+rVV10 it's from the path's start to the products apart.", "eV": {"r²SCAN+rVV10": 1.06, "HSE06-D3(BJ)": 1.04, "rev-vdW-DF2": 0.94, "RPBE": 0.94, "ωB97M-V": 1.12}, "agreement": "The slab's 4 methods with dispersion span 0.18 eV, or 17% of r²SCAN+rVV10's value.", "zero_point_term_to_add_eV": {"r²SCAN+rVV10": -0.08}}, {"quantity": "adsorption energy", "definition": "The energy of the path's start less that of the reactants apart. It's negative where the gas binds, before it reacts. Only places near the reacting sites were searched.", "eV": {"r²SCAN+rVV10": -0.92, "HSE06-D3(BJ)": -1.1, "rev-vdW-DF2": -0.76, "RPBE": 0.36, "ωB97M-V": -1.02}, "agreement": "The slab's 4 methods with dispersion agree on the sign, and span 0.34 eV, or 37% of r²SCAN+rVV10's value. RPBE, without dispersion, has the opposite sign to r²SCAN+rVV10.", "zero_point_term_to_add_eV": {"r²SCAN+rVV10": 0.04}}, {"quantity": "reaction energy", "definition": "The energy of the products apart less that of the reactants apart. It's negative where the step releases energy. The surface after was relaxed from this path's end, and may not be in its lowest form.", "eV": {"r²SCAN+rVV10": 0.14, "HSE06-D3(BJ)": -0.06, "rev-vdW-DF2": 0.18, "RPBE": 0.72, "ωB97M-V": 0.1}, "agreement": "The slab's 4 methods with dispersion disagree on the sign, and span 0.24 eV, or 171% of r²SCAN+rVV10's value. RPBE, without dispersion, has the same sign as r²SCAN+rVV10.", "zero_point_term_to_add_eV": {"r²SCAN+rVV10": -0.04}}, {"quantity": "reaction energy to the lowest product found", "definition": "The same equation's energy, to the lowest product of a separate search over sites and conformers, which a learned potential proposed and DFT relaxed. No path to that product was calculated. This case's series take this value. Its route or site, before it relaxed: at an SH bonded to one Ge, with that group's own hydrogen. In it S73 is bonded to Ge49 and Hf85; Hf85 is bonded to Cl88, Cl89, Cl86, S73 and S83. It's the lower of the two in r²SCAN+rVV10, but in RPBE the product of the plain reaction energy lies lower.", "eV": {"r²SCAN+rVV10": 0.06, "HSE06-D3(BJ)": -0.18, "rev-vdW-DF2": 0.15, "RPBE": 1.17, "ωB97M-V": -0.05}, "agreement": "The slab's 4 methods with dispersion disagree on the sign, and span 0.33 eV. RPBE, without dispersion, has the same sign as r²SCAN+rVV10."}, {"quantity": "reaction energy before anything leaves", "definition": "The energy of the path's end less that of the reactants apart.", "eV": {"r²SCAN+rVV10": -0.12, "HSE06-D3(BJ)": -0.3, "rev-vdW-DF2": -0.01, "RPBE": 0.94, "ωB97M-V": -0.17}, "agreement": "The slab's 4 methods with dispersion agree on the sign, and span 0.29 eV, or 242% of r²SCAN+rVV10's value. RPBE, without dispersion, has the opposite sign to r²SCAN+rVV10.", "zero_point_term_to_add_eV": {"r²SCAN+rVV10": 0.0}}, {"quantity": "desorption energy of what leaves", "definition": "The energy of the products apart less that of the path's end. It includes the surface's relaxation afterwards, and no barrier to it was searched for.", "eV": {"r²SCAN+rVV10": 0.26, "HSE06-D3(BJ)": 0.24, "rev-vdW-DF2": 0.19, "RPBE": -0.22, "ωB97M-V": 0.27}, "agreement": "The slab's 4 methods with dispersion agree on the sign, and span 0.08 eV, or 31% of r²SCAN+rVV10's value. RPBE, without dispersion, has the opposite sign to r²SCAN+rVV10.", "zero_point_term_to_add_eV": {"r²SCAN+rVV10": -0.04}}], "states": {"about": "All of these are r²SCAN+rVV10's, unless a key names another method. An atom's number is its place in the cell, and a bonded neighbour is any atom within about 1.3 times the sum of the covalent radii, which at a saddle can be a mere contact. Energies count from the surface before the step, with any arriving gas far away. Stiff vibrations are the harmonic ones above 1300 cm⁻¹, of the atoms around the reacting bonds alone. Bader's charges are left out where their basins were doubtful, and on a slab with covalent bonds between like atoms, where their signs can mislead. Löwdin's are on another scale, and are too positive by the electrons that their orbitals miss, as their mean shows. A slab's gap and edges are those of the whole thin slab at its k-points, surface states and underside included, so they aren't the material's own. Those points omit Γ, so they can overstate even the slab's gap, and serve only to compare states. Where a molecule has no bound empty level, its LUMO is a state of its box. The dipole is the whole cell's, and is positive where its positive end is on top.", "in_order": [{"state": "the surface before the step", "is": "a minimum", "lengths_Å": {"S73–H74": 1.35}, "stiff_vibrations_per_cm": [2657], "bonded_neighbours_Å": {"S73": "H74 1.35, Ge49 2.26", "H74": "S73 1.35"}, "loewdin_charges_e": {"S73": -0.21, "H74": 0.16, "mean of all atoms": 0.03}, "gap_eV": {"r²SCAN+rVV10": 1.38, "HSE06-D3(BJ)": 1.78}, "band_edges_from_the_vacuum_eV": {"r²SCAN+rVV10": {"highest_filled": -5.39, "lowest_empty": -4.02}, "HSE06-D3(BJ)": {"highest_filled": -5.61, "lowest_empty": -3.83}}, "dipole_e_Å": -0.36}, {"state": "the arriving gas", "is": "a molecule of HfCl₄", "lengths_Å": {"Hf85–Cl87": 2.3}, "bonded_neighbours_Å": {"Hf85": "Cl89 2.30, Cl86 2.30, Cl88 2.30, Cl87 2.30", "Cl87": "Hf85 2.30"}, "loewdin_charges_e": {"Hf85": 1.18, "Cl87": -0.25, "mean of all atoms": 0.04}, "homo_lumo_gap_eV": {"r²SCAN+rVV10": 5.88, "HSE06-D3(BJ)": 6.82}}, {"state": "the path's start", "is": "a minimum", "energy_eV": -0.92, "lengths_Å": {"H74–Cl87": 2.99, "Hf85–S73": 2.84, "S73–H74": 1.35, "Hf85–Cl87": 2.4}, "stiff_vibrations_per_cm": [2652], "bonded_neighbours_Å": {"S73": "H74 1.35, Ge49 2.28, Hf85 2.84", "H74": "S73 1.35", "Hf85": "Cl88 2.34, Cl89 2.34, Cl86 2.38, Cl87 2.40, S83 2.82, S73 2.84", "Cl87": "Hf85 2.40"}, "loewdin_charges_e": {"S73": -0.11, "H74": 0.16, "Hf85": 1.07, "Cl87": -0.36, "mean of all atoms": 0.03}, "gap_eV": {"r²SCAN+rVV10": 1.38, "HSE06-D3(BJ)": 1.78}, "dipole_e_Å": -0.97, "other_bonds_since_the_reactants": "S83–Hf85 formed"}, {"state": "the path's end", "is": "a minimum", "energy_eV": -0.12, "lengths_Å": {"H74–Cl87": 1.3, "Hf85–S73": 2.52, "S73–H74": 2.55, "Hf85–Cl87": 2.87}, "stiff_vibrations_per_cm": [2744], "bonded_neighbours_Å": {"S73": "Ge49 2.22, Hf85 2.52", "H74": "Cl87 1.30", "Hf85": "Cl86 2.32, Cl89 2.32, Cl88 2.37, Cl87 2.87, S73 2.52, S83 2.83", "Cl87": "H74 1.30, Hf85 2.87"}, "loewdin_charges_e": {"S73": -0.46, "H74": 0.27, "Hf85": 1.05, "Cl87": -0.06, "mean of all atoms": 0.03}, "gap_eV": {"r²SCAN+rVV10": 1.38, "HSE06-D3(BJ)": 1.78}, "dipole_e_Å": -0.78, "other_bonds_since_the_reactants": "S83–Hf85 formed"}, {"state": "the surface after the step", "is": "a minimum", "lengths_Å": {"Hf85–S73": 2.41}, "bonded_neighbours_Å": {"S73": "Ge49 2.25, Hf85 2.41", "Hf85": "Cl89 2.32, Cl88 2.33, Cl86 2.34, S73 2.41, S83 2.92"}, "loewdin_charges_e": {"S73": -0.38, "Hf85": 1.07, "mean of all atoms": 0.03}, "gap_eV": {"r²SCAN+rVV10": 1.38, "HSE06-D3(BJ)": 1.78}, "band_edges_from_the_vacuum_eV": {"r²SCAN+rVV10": {"highest_filled": -5.91, "lowest_empty": -4.53}, "HSE06-D3(BJ)": {"highest_filled": -6.14, "lowest_empty": -4.36}}, "dipole_e_Å": -0.72, "other_bonds_since_the_reactants": "S83–Hf85 formed"}, {"state": "the leaving gas", "is": "a molecule of HCl", "lengths_Å": {"H74–Cl87": 1.28}, "stiff_vibrations_per_cm": [2972], "bonded_neighbours_Å": {"H74": "Cl87 1.28", "Cl87": "H74 1.28"}, "loewdin_charges_e": {"H74": 0.28, "Cl87": -0.19, "mean of all atoms": 0.05}, "homo_lumo_gap_eV": {"r²SCAN+rVV10": 7.77, "HSE06-D3(BJ)": 8.29}}]}, "structures": {"about": "Positions in Å of the reacting groups and the atoms that hold them, with the vacuum along +z. The slab is periodic in its plane, so two bonded atoms may be printed a cell apart. The minima and saddles are r²SCAN+rVV10's.", "the path's start": "Ge49 6.26 5.10 15.21; S73 6.07 5.78 17.38; H74 5.47 6.95 17.11; S83 2.50 2.78 17.27; Hf85 4.04 4.49 18.90; Cl86 5.69 2.79 18.61; Cl87 2.69 5.96 17.57; Cl88 2.56 3.52 20.42; Cl89 4.93 6.00 20.45", "the path's end": "Ge49 6.15 5.12 15.27; S73 5.33 5.93 17.17; H74 3.20 6.97 18.09; S83 2.72 3.31 17.14; Hf85 4.69 4.25 18.93; Cl86 6.05 2.45 18.38; Cl87 2.72 6.33 19.11; Cl88 3.09 3.30 20.39; Cl89 5.96 5.30 20.58"}, "run_times": ["search for the step's paths with the learned potential PET-MAD and D3(BJ) (89 atoms): 2,177 s on 16 vCPUs (AMD EPYC).", "first guesses at the step's saddles with the learned potential PET-MAD and D3(BJ) (89 atoms): 229 s on 16 vCPUs (AMD EPYC).", "searches for saddles and their ends with a learned potential, and not DFT, 3 runs (89 atoms): 22 to 90 s each on one shared H100.", "turning groups about their bonds, with no energies: 2 s on 4 vCPUs (AMD EPYC).", "relaxations with a learned potential, and not DFT, 2 runs (87 to 89 atoms): 33 to 38 s each on one shared H100.", "checks of the proposed structures with the learned potential PET-MAD and D3(BJ), 2 runs (89 atoms): 27 to 138 s each on 8 vCPUs (AMD EPYC, Intel Xeon).", "r²SCAN+rVV10 relaxation in our DFT code, with the learned potential PET-MAD choosing the steps, 11 runs (84 to 89 atoms): 47 to 188 s each on 16 vCPUs (AMD EPYC, Intel Xeon).", "r²SCAN+rVV10 single point in our DFT code, with a search for lower electronic states, 13 runs (84 to 89 atoms): 100 to 347 s each on 16 vCPUs (AMD EPYC, Intel Xeon).", "r²SCAN+rVV10 relaxation of a molecule in our DFT code, with the learned potential PET-MAD choosing the steps, 2 runs (2 to 5 atoms): 16 to 38 s each on 8 vCPUs (AMD EPYC, Intel Xeon).", "r²SCAN+rVV10 single point of a molecule in our DFT code, with a search for lower electronic states, 2 runs (2 to 5 atoms): 28 to 74 s each on 8 vCPUs (AMD EPYC, Intel Xeon).", "r²SCAN+rVV10 search for saddles and their ends in our DFT code, with the learned potential PET-MAD choosing the steps (89 atoms): 3,173 s on 16 vCPUs (AMD EPYC).", "search for the lowest product with the learned potential PET-MAD and D3(BJ) (89 atoms): 384 s on 16 vCPUs (AMD EPYC).", "rev-vdW-DF2 single point in our DFT code, with a search for lower electronic states, 2 runs (84 to 87 atoms): 107 to 128 s each on 16 vCPUs (AMD EPYC).", "RPBE single point in our DFT code, with a search for lower electronic states, 2 runs (84 to 87 atoms): 90 to 115 s each on 16 vCPUs (AMD EPYC).", "HSE06-D3(BJ) single point in our DFT code, with a search for lower electronic states, 2 runs (84 to 87 atoms): 22 to 29 s each on one H200.", "ωB97M-V single point in our DFT code, with a search for lower electronic states, 2 runs (84 to 87 atoms): 53 to 75 s each on one H200.", "rev-vdW-DF2 single point of a molecule in our DFT code, with a search for lower electronic states, 2 runs (2 to 5 atoms): 17 to 20 s each on 8 vCPUs (AMD EPYC).", "RPBE single point of a molecule in our DFT code, with a search for lower electronic states, 2 runs (2 to 5 atoms): 10 to 12 s each on 8 vCPUs (AMD EPYC).", "HSE06-D3(BJ) single point of a molecule in our DFT code, with a search for lower electronic states, 2 runs (2 to 5 atoms): 20 to 24 s each on 8 vCPUs (AMD EPYC).", "ωB97M-V single point of a molecule in our DFT code, with a search for lower electronic states, 2 runs (2 to 5 atoms): 48 to 111 s each on 8 vCPUs (AMD EPYC, Intel Xeon).", "rev-vdW-DF2 single points on 3 structures in our DFT code, with a search for lower electronic states (89 atoms): 685 s on 16 vCPUs (Intel Xeon).", "RPBE single points on 3 structures in our DFT code, with a search for lower electronic states (89 atoms): 360 s on 16 vCPUs (Intel Xeon).", "HSE06-D3(BJ) single points on 3 structures in our DFT code, with a search for lower electronic states (89 atoms): 67 s on one H200.", "ωB97M-V single points on 3 structures in our DFT code, with a search for lower electronic states (89 atoms): 191 s on one H200.", "r²SCAN+rVV10 force constants by finite differences in our DFT code, 4 runs (84 to 89 atoms): 331 to 1,416 s each on 16 vCPUs (AMD EPYC).", "r²SCAN+rVV10 force constants by finite differences in our DFT code, 2 runs (2 to 5 atoms): 37 to 83 s each on 8 vCPUs (AMD EPYC)."]}